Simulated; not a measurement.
{"formula": "Ba9Zn4N", "space_group": "I4/m", "property": "Bader charges", "method": {"name": "r²SCAN, with Bader's analysis of the density", "program": "our DFT code", "known_error": "In our tests on over 100 crystals, our DFT code's and VASP's mean charges of an element differed by 0.01 e in the median, and by about 0.3 e at most, in perchlorates, where our DFT code's match a calculation with all the electrons."}, "notes": ["Sites are numbered by element in the order of the structure's list, and are given only where an element's atoms differ by 0.05 e or more.", "A Bader charge is not an oxidation state: in a salt it's usually smaller, and in an alloy it also counts how the atoms share the space.", "Our own script averages the atoms' charges, and gives any maximum of the density on a bond between two like atoms of a non-metal or metalloid to those atoms.", "Electrons between the atoms, as in an electride, count as an atom's unless the density has a maximum there."], "values": {"mean_charges_e": {"Ba": 0.91, "Zn": -1.58, "N": -1.84}, "charges_of_unlike_sites_e": {"Ba1": 1.14, "Ba2": 0.79, "Ba3": 0.97}, "mean_basin_volumes_Å3": {"Ba": 36.6, "Zn": 49.4, "N": 19.6}}, "structure": {"cell": {"a": 13.768, "c": 5.764}, "sites": [["Ba", "2a", 0, 0, 0], ["Ba", "8h", 0.1057, 0.3647, 0], ["Ba", "8h", 0.3355, 0.6041, 0], ["Zn", "8h", 0.1091, 0.757, 0], ["N", "2b", 0, 0, 0.5]], "relaxed_in": "r²SCAN", "starting_structure": "a calculated one, made by putting other elements into a structure from the Materials Project or the Crystallography Open Database and relaxing it with the learned potential PET-OMat"}, "ground_state": {"method": "r²SCAN", "program": "our DFT code", "energy_above_hull_meV_per_atom": 46, "magnetic_order": "none"}, "run_times": {"this_property": ["Our DFT code, r²SCAN single point with Bader charges (14 atoms, 160 k-points): 15 s on 16 vCPUs (AMD EPYC)."]}}